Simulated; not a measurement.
{"material": "amorphous La₂Si₂O₇ on 4H-SiC", "family": "amorphous insulators on GaN and silicon carbide", "design": {"channel": "4H-SiC", "host": "La", "guest": "Si", "share": 0.5, "nitrogen": 0}, "what": "one cell of amorphous La₂Si₂O₇", "formula": "La18O63Si18", "method": "Quenched from the melt with the learned potential PET-MAD, which also gave the vibrations, and relaxed with its cell in r²SCAN (our DFT code). The gap with vibrations is from one snapshot, so its difference from the gap at rest is noisy. A gap is at Γ. It passes over one filled level for every 20 anions, and up to as many empty ones that are spread over fewer than ten atoms. The optical permittivity is from r²SCAN in VASP.", "check_against_measurements": {"summary": "Barriers for holes were compared with 18 photoemission values from three groups, mostly of simple oxides on GaN. A change of insulator within one group's values was 0.63 eV off, against 1.03 eV for predicting no change, but among the metal oxides alone it was hardly better than predicting no change. Barriers for electrons failed the same check (1.6 eV off, no better than no change), and oxynitrides, the interface's own dipole and the other properties are unchecked.", "properties": {"barrier for holes": {"bar": "missed, with an error in a change of 0.63 eV, where 0.5 was allowed and predicting no change gives 1.03", "least_change_taken_as_resolved": "0.65 eV"}}, "failed": {"barrier for electrons": "an error in a change of 1.63 eV, against a bar of 0.50 and 1.60 for predicting no change"}}, "known_limit": "Against 12 measured cases on GaN and SiC, ten of this method's conduction edges were within about 0.8 eV, as often high as low. MgO's was about 3 eV too low, and that of an oxide of Al and Ti 1.5 eV too high. So a change in the barrier for electrons between insulators was no better than predicting none.", "caveats": ["By our own rule, a cell is partly crystallised if its cations' strongest Bragg peak is over half a perfect crystal's. Glassy ones have 0.15 to 0.4 of it, and some lie between.", "The hybrid's gaps of these glasses can miss those of real films by about 2 eV either way. Silica's is 9.9 eV against a measured 8.9 (Afanas'ev and Stesmans, 2000), and MgO's barriers on GaN are 2.3 eV for holes and 0.1 for electrons, against a measured 1.2 and 2.8 (Supardan and colleagues, 2019)."], "quench_ps": 13.8, "partly_crystallised": false, "density_g_cm3": 4.428, "optical_permittivity_zz": 3.145, "gap_ev": {"r2scan": 4.515, "hse06": 5.571, "dielectric_dependent_pbe0": 6.921, "dielectric_dependent_pbe0_with_vibrations": 7.013}, "cations": {"La": {"anions_around": 7.278, "median_bond_angstrom": 2.505}, "Si": {"anions_around": 4.0, "median_bond_angstrom": 1.633}}, "largest_force_left_ev_angstrom": 0.044, "structure_from_learned_potential": {"lattice_angstrom": [[11.44, 0.0, 0.0], [0.0, 11.44, 0.0], [0.0, 0.0, 11.44]], "sites_fractional": [["La", 0.6504, 0.834, 0.6223], ["O", 0.2633, 0.4297, 0.4471], ["O", 0.3821, 0.1787, 0.0919], ["Si", 0.2249, 0.1655, 0.6263], ["La", 0.2099, 0.8621, 0.5216], ["Si", 0.6498, 0.0507, 0.1634], ["Si", 0.3649, 0.3376, 0.492], ["La", 0.9158, 0.457, 0.8796], ["O", 0.9411, 0.8264, 0.1315], ["O", 0.3937, 0.8234, 0.3724], ["O", 0.2373, 0.9454, 0.1491], ["Si", 0.4875, 0.1764, 0.9986], ["O", 0.8704, 0.3754, 0.4352], ["O", 0.4314, 0.1156, 0.8831], ["O", 0.3107, 0.5408, 0.6932], ["Si", 0.7459, 0.132, 0.5336], ["Si", 0.5716, 0.4444, 0.6286], ["O", 0.8828, 0.948, 0.95], ["La", 0.2586, 0.5388, 0.9121], ["Si", 0.0845, 0.3161, 0.0827], ["O", 0.8905, 0.8769, 0.7334], ["O", 0.9647, 0.2318, 0.8203], ["O", 0.1387, 0.3799, 0.8085], ["O", 0.5263, 0.9574, 0.5344], ["Si", 0.8346, 0.3723, 0.5711], ["La", 0.0115, 0.1986, 0.3794], ["O", 0.5933, 0.7082, 0.4643], ["O", 0.054, 0.7455, 0.6448], ["Si", 0.9469, 0.8331, 0.6113], ["La", 0.1054, 0.5362, 0.6324], ["La", 0.3268, 0.3681, 0.1941], ["O", 0.9574, 0.3705, 0.0634], ["O", 0.1238, 0.2147, 0.9803], ["O", 0.3937, 0.5441, 0.0664], ["La", 0.0232, 0.6136, 0.1586], ["La", 0.6344, 0.3269, 0.342], ["O", 0.7864, 0.0082, 0.1537], ["La", 0.2638, 0.0316, 0.9702], ["O", 0.6167, 0.1855, 0.5095], ["O", 0.4855, 0.4107, 0.5212], ["La", 0.7741, 0.608, 0.3954], ["O", 0.5435, 0.5761, 0.6733], ["O", 0.2786, 0.894, 0.8065], ["O", 0.4041, 0.8588, 0.9873], ["O", 0.1716, 0.6954, 0.0279], ["Si", 0.1021, 0.2496, 0.8389], ["Si", 0.626, 0.3196, 0.8527], ["O", 0.7314, 0.7894, 0.2877], ["O", 0.0782, 0.5937, 0.8171], ["O", 0.0408, 0.0344, 0.2629], ["O", 0.7156, 0.4925, 0.2471], ["O", 0.6038, 0.1039, 0.0407], ["Si", 0.2644, 0.5663, 0.3926], ["O", 0.5721, 0.9331, 0.199], ["O", 0.7157, 0.8175, 0.0597], ["Si", 0.6406, 0.8043, 0.1825], ["La", 0.842, 0.0761, 0.8006], ["O", 0.4115, 0.6998, 0.8155], ["O", 0.1767, 0.4219, 0.0564], ["O", 0.8183, 0.2355, 0.6102], ["O", 0.6728, 0.1915, 0.8214], ["O", 0.399, 0.2556, 0.3841], ["O", 0.1845, 0.1556, 0.7669], ["O", 0.0106, 0.9325, 0.5304], ["O", 0.3025, 0.0514, 0.6001], ["O", 0.117, 0.2043, 0.5474], ["Si", 0.4055, 0.8435, 0.8467], ["O", 0.4043, 0.5988, 0.387], ["La", 0.0203, 0.7689, 0.8889], ["La", 0.9154, 0.8783, 0.3387], ["O", 0.5455, 0.7035, 0.1703], ["La", 0.5984, 0.5176, 0.083], ["O", 0.5511, 0.3534, 0.7332], ["La", 0.4516, 0.038, 0.3718], ["O", 0.1963, 0.6471, 0.4819], ["O", 0.1338, 0.8354, 0.3229], ["O", 0.7278, 0.0303, 0.6327], ["Si", 0.4124, 0.6347, 0.6885], ["O", 0.2189, 0.5616, 0.261], ["O", 0.1168, 0.2723, 0.2129], ["Si", 0.165, 0.9642, 0.2694], ["O", 0.3266, 0.2715, 0.6123], ["O", 0.9442, 0.664, 0.3282], ["O", 0.2444, 0.0279, 0.3687], ["O", 0.621, 0.1388, 0.2666], ["O", 0.8395, 0.7779, 0.5335], ["O", 0.7081, 0.4256, 0.8914], ["O", 0.9125, 0.4486, 0.6581], ["La", 0.503, 0.0956, 0.6869], ["O", 0.8273, 0.0983, 0.4244], ["O", 0.7013, 0.4396, 0.5701], ["La", 0.3364, 0.7406, 0.1514], ["O", 0.5289, 0.3092, 0.9591], ["O", 0.4038, 0.7315, 0.5832], ["Si", 0.8361, 0.8968, 0.0708], ["O", 0.5202, 0.377, 0.1969], ["O", 0.5176, 0.8988, 0.7766], ["Si", 0.4561, 0.72, 0.444], ["O", 0.9137, 0.6276, 0.9811]]}, "structure_after_r2scan": {"lattice_angstrom": [[11.297, 0.241, 0.212], [0.241, 11.422, 0.022], [0.212, 0.022, 11.674]], "sites_fractional": [["La", 0.6474, 0.8314, 0.621], ["O", 0.2654, 0.4344, 0.4499], ["O", 0.3769, 0.1826, 0.093], ["Si", 0.2238, 0.1676, 0.627], ["La", 0.2038, 0.8643, 0.5185], ["Si", 0.6469, 0.0501, 0.1633], ["Si", 0.3678, 0.3401, 0.4965], ["La", 0.9165, 0.4653, 0.877], ["O", 0.9501, 0.8282, 0.1311], ["O", 0.3944, 0.8279, 0.3787], ["O", 0.2461, 0.9444, 0.1567], ["Si", 0.4851, 0.1783, 0.9987], ["O", 0.8829, 0.3742, 0.4404], ["O", 0.4322, 0.1142, 0.8889], ["O", 0.3142, 0.5345, 0.6901], ["Si", 0.7469, 0.1357, 0.5397], ["Si", 0.5718, 0.4444, 0.6286], ["O", 0.8978, 0.9507, 0.9492], ["La", 0.265, 0.5277, 0.91], ["Si", 0.0838, 0.3189, 0.083], ["O", 0.8794, 0.8712, 0.7327], ["O", 0.9605, 0.2318, 0.827], ["O", 0.1332, 0.379, 0.8159], ["O", 0.534, 0.9619, 0.5323], ["Si", 0.8411, 0.3713, 0.5736], ["La", 0.0174, 0.1923, 0.3843], ["O", 0.5948, 0.7067, 0.4657], ["O", 0.0564, 0.7488, 0.6454], ["Si", 0.9415, 0.8314, 0.6109], ["La", 0.1104, 0.5345, 0.6311], ["La", 0.3257, 0.3657, 0.199], ["O", 0.9587, 0.3845, 0.0608], ["O", 0.121, 0.2153, 0.9812], ["O", 0.3995, 0.5418, 0.0631], ["La", 0.0239, 0.6122, 0.1456], ["La", 0.637, 0.318, 0.3446], ["O", 0.788, 0.0098, 0.1514], ["La", 0.2615, 0.0351, 0.9826], ["O", 0.6162, 0.1954, 0.5218], ["O", 0.4861, 0.4123, 0.5255], ["La", 0.7782, 0.6018, 0.391], ["O", 0.5442, 0.5789, 0.6717], ["O", 0.2539, 0.894, 0.8226], ["O", 0.4, 0.8542, 0.9808], ["O", 0.1789, 0.6887, 0.0203], ["Si", 0.0987, 0.2479, 0.8421], ["Si", 0.6227, 0.3207, 0.8523], ["O", 0.731, 0.7843, 0.2805], ["O", 0.0885, 0.5946, 0.8117], ["O", 0.035, 0.0318, 0.2599], ["O", 0.7148, 0.4847, 0.254], ["O", 0.6046, 0.1097, 0.0446], ["Si", 0.2669, 0.57, 0.3913], ["O", 0.5706, 0.9321, 0.1929], ["O", 0.7273, 0.8221, 0.056], ["Si", 0.6458, 0.8031, 0.1746], ["La", 0.8434, 0.0758, 0.798], ["O", 0.3949, 0.6989, 0.8093], ["O", 0.1818, 0.4188, 0.0599], ["O", 0.8231, 0.2345, 0.613], ["O", 0.6695, 0.1899, 0.822], ["O", 0.4034, 0.2563, 0.3904], ["O", 0.1858, 0.1556, 0.7668], ["O", 0.9999, 0.9332, 0.5302], ["O", 0.3036, 0.0513, 0.5953], ["O", 0.114, 0.21, 0.5543], ["Si", 0.3885, 0.8415, 0.844], ["O", 0.408, 0.6016, 0.3859], ["La", 0.0367, 0.7742, 0.8768], ["La", 0.9137, 0.8738, 0.3355], ["O", 0.5535, 0.7028, 0.158], ["La", 0.6023, 0.5068, 0.0879], ["O", 0.5496, 0.3587, 0.7361], ["La", 0.4469, 0.036, 0.3773], ["O", 0.1931, 0.6508, 0.4802], ["O", 0.1361, 0.8368, 0.3266], ["O", 0.7278, 0.0316, 0.6343], ["Si", 0.4074, 0.6343, 0.6852], ["O", 0.226, 0.5629, 0.262], ["O", 0.1098, 0.272, 0.2105], ["Si", 0.1639, 0.9646, 0.2719], ["O", 0.3253, 0.2727, 0.6139], ["O", 0.9466, 0.6615, 0.3188], ["O", 0.2311, 0.0359, 0.3696], ["O", 0.6142, 0.1318, 0.2707], ["O", 0.8413, 0.7714, 0.5336], ["O", 0.7066, 0.4215, 0.8919], ["O", 0.9152, 0.4479, 0.6581], ["La", 0.5001, 0.0983, 0.6888], ["O", 0.8248, 0.1066, 0.4247], ["O", 0.7045, 0.4389, 0.5705], ["La", 0.3392, 0.7344, 0.1424], ["O", 0.5211, 0.3116, 0.9575], ["O", 0.3962, 0.7304, 0.5812], ["Si", 0.8459, 0.9002, 0.0683], ["O", 0.522, 0.3695, 0.2004], ["O", 0.496, 0.8969, 0.7664], ["Si", 0.4565, 0.7199, 0.4452], ["O", 0.9202, 0.6346, 0.9746]]}, "run_times": ["r²SCAN and HSE06 on the channel's crystal in our DFT code (8 atoms): 8 s on 16 vCPUs (Intel Xeon).", "melt, quench and vibrations of the glass with PET-MAD, 6 runs (99 atoms): 2,179 to 2,580 s each on 4 vCPUs (AMD EPYC).", "r²SCAN relaxation of the glass in our DFT code, 6 runs (99 atoms): 121 to 336 s each on 16 vCPUs (AMD EPYC, Intel Xeon).", "levels of the glass in our DFT code, once with HSE06 and twice with dielectric-dependent PBE0, 6 runs (99 atoms): 197 to 767 s each on 16 vCPUs (AMD EPYC, Intel Xeon).", "melt and quench of the insulator on the channel with PET-MAD, 10 runs (279 atoms): 674 to 1,968 s each on 16 vCPUs (AMD EPYC, Intel Xeon).", "r²SCAN relaxation of the stack in our DFT code, 10 runs (375 atoms): 196 to 589 s each on 16 vCPUs (AMD EPYC, Intel Xeon)."]}